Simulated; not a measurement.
{"material": "RuSb on GaAs(001)", "family": "metallic compounds on III–V and II–VI semiconductors", "design": {"semiconductor": "GaAs", "face": "(001)", "contact": "RuSb"}, "name": "RuSb on GaAs(001)", "semiconductor": "GaAs", "semiconductor_face": "(001)", "contact": "RuSb", "contact_structure": "relaxed from COD 9009912", "contact_space_group": "Pnma", "spin": "none, so any magnetic order is left out", "terminating_element": null, "segregated_element": null, "method": "Periodic cells of alternating semiconductor and contact, each with two interfaces and its own orientation of the contact, which takes the strain. The learned potential PET-MAD chose each cell's endings and arrangement. Our DFT code then relaxed all but the semiconductor's middle in r²SCAN (PAW, 480 eV). A barrier joins r²SCAN's Fermi level to the bulk's HSE06 band edges through the electrostatic potential in that middle, with spin–orbit coupling in the valence edge. It and the interface energy are means of the cell's two interfaces. The interface energy is against the bulk semiconductor and the strained contact, whose strain energy is the learned potential's, at the chemical potentials given, which are in the middle of any range that is left free, and against the pure element for any added atoms. That with no reservoir has each cell at the potentials that favour it least, of those that the two crystals allow. A relaxation has settled once its forces are under 0.12 eV/Å and the next step promises under 0.03 eV, or once they are under 0.35 eV/Å and two steps have gained under 0.03 eV.", "check_against_measurements": {"summary": "This method failed its comparison with measurements on such contacts. Against 47 published barriers of cleanly laid contacts on III–V crystals, nearly all pure metals and two on an antimony-covered face, it was 0.30 eV off (root mean square), and 0.19 eV too low on average. The difference between two contacts on one crystal was 0.22 eV off, which is worse than the 0.17 eV of predicting none, though the difference between two semiconductors under one metal did beat that. These compounds, the ordered alloys and interface energies are unchecked. So these values are this method's, and aren't known to be a real contact's.", "properties": {}}, "notes": ["arsenic's chemical potential is against its layers as r²SCAN relaxed them, which lie much further apart than in grey arsenic", "every interface is clean and at 0 K; the search lets the outer 3 to 4 Å of each crystal mix, which for a reactive metal can take up most or all of the contact, as that may be only 11 Å thick", "the search is short and can miss the lowest arrangement, and the barriers have no image lowering or band bending", "the k-mesh is shifted to leave out the zone's centre, so states at a band's very edge aren't sampled; a negative barrier means that the Fermi level lies in the band, and its size is rough", "VASP supplied the band edges' small steps from the k-mesh to the true extrema, and the spin–orbit shift"], "electron_barrier_eV": 0.87, "hole_barrier_eV": 0.35, "hse06_band_gap_eV": 1.23, "interface_energy_J_per_m2": 0.86, "interface_energy_with_no_reservoir_J_per_m2": 0.97, "values_are": "means over the cells", "cells_without_a_result": 0, "barrier_standard_error_eV": 0.1, "barrier_standard_error_is": "from the 0.14 eV by which such a contact's cells usually scatter", "chemical_potentials_against_the_elements_eV": {"Ga": -0.45, "As": -0.45, "Ru": -0.15, "Sb": -0.15}, "cells": [{"contact_face": "(001)", "contact_strains_percent": [5.0, 2.4], "area_angstrom2": 96.5, "formula": "As46Ga48Ru30Sb32", "electron_barrier_eV": 0.85, "hole_barrier_eV": 0.38, "interface_energy_J_per_m2": 0.72, "rough_electron_barriers_at_the_semiconductors_upper_and_lower_faces_from_the_field_in_its_middle_eV": [0.69, 1.0], "k_mesh": [4, 2, 1], "largest_force_eV_per_angstrom": 0.077, "relaxation_settled": true, "thickest_mixed_layer_angstrom": 0.0, "contact_atoms": 62, "contact_atoms_over_3.6_angstrom_from_the_semiconductors": 40, "structure_from_the_learned_potential": {"lattice_angstrom": [[8.019, 0.0, 0.0], [0.0, 12.029, 0.0], [2.001, -3.658, 35.103]], "species": ["Sb", "Sb", "Sb", "Sb", "Sb", "Sb", "Sb", "Sb", "Ru", "Ru", "Ru", "Ru", "Ru", "Ru", "Ru", "Ru", "Sb", "Sb", "Sb", "Sb", "As", "As", "As", "As", "Ga", "Ga", "Ga", "Ga", "Ga", "Ga", "As", "As", "As", "As", "As", "As", "Ga", "Ga", "Ga", "Ga", "Ga", "Ga", "As", "As", "As", "As", "As", "As", "Ga", "Ga", "Ga", "Ga", "Ga", "Ga", "As", "As", "As", "As", "As", "As", "Ga", "Ga", "Ga", "Ga", "Ga", "Ga", "As", "As", "As", "As", "As", "As", "Ga", "Ga", "Ga", "Ga", "Ga", "Ga", "As", "As", "As", "As", "As", "As", "Ga", "Ga", "Ga", "Ga", "Ga", "Ga", "As", "As", "As", "As", "As", "As", "Ga", "Ga", "Ga", "Ga", "Ga", "Ga", "As", "As", "As", "As", "As", "As", "Ga", "Ga", "Ga", "Ga", "Ga", "Ga", "Sb", "Sb", "Sb", "Sb", "Ru", "Ru", "Ru", "Ru", "Ru", "Ru", "Sb", "Sb", "Sb", "Sb", "Sb", "Sb", "Sb", "Sb", "Ru", "Ru", "Ru", "Ru", "Ru", "Ru", "Ru", "Ru", "Sb", "Sb", "Sb", "Sb", "Sb", "Sb", "Sb", "Sb", "Ru", "Ru", "Ru", "Ru", "Ru", "Ru", "Ru", "Ru"], "cartesian_positions_angstrom": [[-0.008, 4.016, -15.71], [4.018, 4.025, -15.699], [-0.001, 10.066, -15.491], [4.012, 10.069, -15.472], [2.011, 7.638, -14.404], [6.004, 7.633, -14.413], [2.009, 1.578, -14.363], [6.004, 1.592, -14.392], [8.016, 5.825, -13.758], [4.007, 5.836, -13.739], [8.008, 11.872, -13.409], [4.009, 11.856, -13.335], [-0.007, 2.906, -13.204], [4.013, 2.904, -13.186], [-0.007, 8.758, -13.07], [4.009, 8.802, -13.034], [2.001, 4.529, -12.601], [6.015, 4.537, -12.594], [1.99, 10.426, -12.225], [6.024, 10.424, -12.22], [-0.002, 6.886, -11.52], [4.008, 6.92, -11.501], [-0.004, 1.347, -11.398], [4.011, 1.359, -11.369], [2.001, 6.176, -10.097], [6.015, 6.177, -10.096], [1.992, 1.767, -9.963], [6.022, 1.766, -9.958], [1.267, 10.086, -9.661], [6.754, 10.087, -9.662], [2.008, 3.992, -8.748], [6.018, 3.992, -8.746], [1.984, 8.044, -8.491], [6.039, 8.044, -8.49], [1.99, 12.001, -8.333], [6.035, 11.998, -8.332], [4.013, 4.01, -7.239], [0.003, 4.012, -7.243], [4.01, 8.034, -7.106], [0.002, 7.959, -7.048], [4.012, 12.003, -6.997], [0.003, 0.049, -6.944], [4.01, 2.05, -5.695], [4.011, 5.989, -5.722], [4.01, 9.994, -5.633], [8.02, 2.089, -5.659], [8.02, 5.95, -5.684], [8.02, 9.999, -5.643], [6.015, 10.024, -4.253], [6.015, 2.005, -4.253], [6.015, 6.015, -4.253], [2.005, 10.024, -4.253], [2.005, 2.005, -4.253], [2.005, 6.015, -4.253], [6.015, 0.0, -2.835], [6.015, 4.01, -2.835], [6.015, 8.019, -2.835], [2.005, 12.029, -2.835], [2.005, 4.01, -2.835], [2.005, 8.019, -2.835], [0.0, 8.019, -1.418], [0.0, 0.0, -1.418], [0.0, 4.01, -1.418], [4.01, 8.019, -1.418], [4.01, 0.0, -1.418], [4.01, 4.01, -1.418], [0.0, 10.024, 0.0], [0.0, 2.005, 0.0], [0.0, 6.015, 0.0], [4.01, 10.024, 0.0], [4.01, 2.005, 0.0], [4.01, 6.015, 0.0], [2.005, 6.015, 1.418], [2.005, 10.024, 1.418], [2.005, 2.005, 1.418], [6.015, 6.015, 1.418], [6.015, 10.024, 1.418], [6.015, 2.005, 1.418], [2.005, 8.019, 2.835], [2.005, 12.029, 2.835], [2.005, 4.01, 2.835], [6.015, 8.019, 2.835], [6.015, 12.029, 2.835], [6.015, 4.01, 2.835], [4.01, 4.01, 4.253], [4.01, 8.019, 4.253], [4.01, 0.0, 4.253], [8.019, 4.01, 4.253], [8.019, 8.019, 4.253], [8.019, 0.0, 4.253], [4.01, 6.037, 5.647], [4.007, 10.007, 5.75], [4.008, 1.993, 5.635], [8.02, 6.033, 5.643], [8.018, 10.021, 5.782], [8.019, 1.986, 5.646], [6.008, 1.891, 7.018], [2.009, 1.889, 7.02], [2.002, 6.106, 7.032], [6.019, 6.107, 7.031], [5.987, 9.987, 7.247], [2.028, 9.987, 7.248], [1.995, 3.971, 8.296], [6.014, 3.972, 8.295], [5.929, 0.073, 8.647], [2.088, 0.072, 8.649], [1.999, 7.922, 8.719], [6.014, 7.922, 8.719], [4.005, 4.634, 9.513], [8.012, 4.644, 9.537], [-0.002, 0.033, 9.927], [4.009, 7.238, 10.156], [0.001, 7.228, 10.196], [4.011, 0.721, 10.218], [5.992, 3.503, 11.525], [2.018, 3.504, 11.516], [6.066, 9.345, 11.498], [1.947, 9.347, 11.498], [4.004, 5.19, 11.869], [8.016, 5.116, 11.953], [8.015, 10.988, 12.064], [4.004, 1.994, 12.325], [4.005, 8.195, 12.508], [8.015, 8.067, 12.594], [1.944, 0.394, 13.209], [6.065, 0.391, 13.206], [5.997, 6.361, 13.276], [2.017, 6.363, 13.279], [8.017, 3.91, 14.4], [4.004, 4.0, 14.405], [4.003, 9.92, 14.459], [8.015, 9.895, 14.548], [2.045, 2.24, 15.016], [2.019, 8.205, 15.111], [5.961, 2.24, 15.011], [5.989, 8.209, 15.103], [2.046, 11.232, 15.638], [1.98, 5.211, 15.714], [5.963, 11.234, 15.633], [6.03, 5.21, 15.712], [8.015, 1.012, 16.318], [8.014, 6.976, 16.417], [4.006, 0.978, 16.384], [4.009, 6.968, 16.433], [2.001, 3.38, 17.568], [2.009, 9.349, 17.575], [6.012, 3.374, 17.563], [6.006, 9.348, 17.566], [8.008, 5.149, 18.301], [8.01, 11.128, 18.169], [4.011, 5.142, 18.304], [4.011, 11.106, 18.236], [8.016, 2.123, 18.819], [8.011, 8.112, 18.914], [4.005, 2.117, 18.841], [4.013, 8.104, 18.935]]}, "structure_relaxed_in_r2scan": {"lattice_angstrom": [[8.019, 0.0, 0.0], [0.0, 12.029, 0.0], [2.002, -3.563, 35.067]], "species": ["Sb", "Sb", "Sb", "Sb", "Sb", "Sb", "Sb", "Sb", "Ru", "Ru", "Ru", "Ru", "Ru", "Ru", "Ru", "Ru", "Sb", "Sb", "Sb", "Sb", "As", "As", "As", "As", "Ga", "Ga", "Ga", "Ga", "Ga", "Ga", "As", "As", "As", "As", "As", "As", "Ga", "Ga", "Ga", "Ga", "Ga", "Ga", "As", "As", "As", "As", "As", "As", "Ga", "Ga", "Ga", "Ga", "Ga", "Ga", "As", "As", "As", "As", "As", "As", "Ga", "Ga", "Ga", "Ga", "Ga", "Ga", "As", "As", "As", "As", "As", "As", "Ga", "Ga", "Ga", "Ga", "Ga", "Ga", "As", "As", "As", "As", "As", "As", "Ga", "Ga", "Ga", "Ga", "Ga", "Ga", "As", "As", "As", "As", "As", "As", "Ga", "Ga", "Ga", "Ga", "Ga", "Ga", "As", "As", "As", "As", "As", "As", "Ga", "Ga", "Ga", "Ga", "Ga", "Ga", "Sb", "Sb", "Sb", "Sb", "Ru", "Ru", "Ru", "Ru", "Ru", "Ru", "Sb", "Sb", "Sb", "Sb", "Sb", "Sb", "Sb", "Sb", "Ru", "Ru", "Ru", "Ru", "Ru", "Ru", "Ru", "Ru", "Sb", "Sb", "Sb", "Sb", "Sb", "Sb", "Sb", "Sb", "Ru", "Ru", "Ru", "Ru", "Ru", "Ru", "Ru", "Ru"], "cartesian_positions_angstrom": [[-0.009, 4.034, -15.719], [4.015, 4.046, -15.713], [-0.003, 10.091, -15.477], [4.008, 10.107, -15.457], [2.009, 7.643, -14.413], [6.007, 7.639, -14.413], [2.006, 1.661, -14.414], [6.009, 1.673, -14.421], [8.006, 5.818, -13.778], [4.018, 5.838, -13.767], [8.012, 11.845, -13.409], [4.012, 11.858, -13.342], [0.004, 2.877, -13.174], [4.002, 2.882, -13.165], [-0.0, 8.731, -13.039], [4.007, 8.774, -13.011], [2.003, 4.586, -12.627], [6.011, 4.566, -12.613], [1.996, 10.486, -12.243], [6.018, 10.476, -12.241], [-0.003, 6.855, -11.51], [4.013, 6.887, -11.487], [-0.001, 1.307, -11.372], [4.01, 1.334, -11.347], [2.004, 6.165, -10.071], [6.015, 6.169, -10.065], [1.993, 1.787, -9.961], [6.025, 1.791, -9.96], [1.256, 10.094, -9.702], [6.764, 10.092, -9.701], [2.006, 3.996, -8.723], [6.013, 3.998, -8.72], [1.987, 8.06, -8.5], [6.033, 8.061, -8.496], [1.995, 12.004, -8.336], [6.024, 12.005, -8.338], [4.009, 4.007, -7.221], [0.001, 4.01, -7.23], [4.009, 8.036, -7.108], [0.002, 7.965, -7.055], [4.01, 12.003, -6.992], [-0.0, 0.042, -6.947], [4.01, 2.043, -5.684], [4.01, 5.994, -5.719], [4.01, 9.993, -5.629], [8.019, 2.083, -5.653], [8.02, 5.957, -5.683], [8.02, 9.996, -5.641], [6.015, 10.024, -4.253], [6.015, 2.005, -4.253], [6.015, 6.015, -4.253], [2.005, 10.024, -4.253], [2.005, 2.005, -4.253], [2.005, 6.015, -4.253], [6.015, 0.0, -2.835], [6.015, 4.01, -2.835], [6.015, 8.019, -2.835], [2.005, 12.029, -2.835], [2.005, 4.01, -2.835], [2.005, 8.019, -2.835], [0.0, 8.019, -1.418], [0.0, 0.0, -1.418], [0.0, 4.01, -1.418], [4.01, 8.019, -1.418], [4.01, 0.0, -1.418], [4.01, 4.01, -1.418], [0.0, 10.024, 0.0], [0.0, 2.005, 0.0], [0.0, 6.015, 0.0], [4.01, 10.024, 0.0], [4.01, 2.005, 0.0], [4.01, 6.015, 0.0], [2.005, 6.015, 1.418], [2.005, 10.024, 1.418], [2.005, 2.005, 1.418], [6.015, 6.015, 1.418], [6.015, 10.024, 1.418], [6.015, 2.005, 1.418], [2.005, 8.019, 2.835], [2.005, 12.029, 2.835], [2.005, 4.01, 2.835], [6.015, 8.019, 2.835], [6.015, 12.029, 2.835], [6.015, 4.01, 2.835], [4.01, 4.01, 4.253], [4.01, 8.019, 4.253], [4.01, 0.0, 4.253], [8.019, 4.01, 4.253], [8.019, 8.019, 4.253], [8.019, 0.0, 4.253], [4.008, 6.028, 5.65], [4.008, 9.996, 5.74], [4.008, 1.998, 5.628], [8.018, 6.021, 5.647], [8.018, 10.004, 5.775], [8.018, 1.984, 5.638], [6.01, 1.913, 7.012], [2.007, 1.913, 7.012], [2.001, 6.02, 7.048], [6.015, 6.02, 7.048], [5.987, 9.93, 7.238], [2.029, 9.93, 7.238], [1.998, 3.944, 8.361], [6.016, 3.944, 8.361], [5.923, 0.036, 8.577], [2.09, 0.036, 8.577], [2.009, 7.862, 8.717], [6.004, 7.861, 8.717], [4.006, 4.378, 9.697], [8.016, 4.563, 9.633], [-0.004, -0.017, 9.866], [4.006, 7.118, 10.211], [-0.004, 7.18, 10.231], [4.006, 0.752, 10.093], [6.066, 3.414, 12.098], [1.945, 3.414, 12.098], [6.055, 9.313, 11.461], [1.955, 9.314, 11.456], [4.005, 5.112, 12.012], [8.015, 5.165, 11.995], [8.014, 10.981, 11.996], [4.005, 1.893, 12.208], [4.004, 8.216, 12.55], [8.016, 8.127, 12.616], [1.961, 0.311, 13.125], [6.05, 0.312, 13.126], [5.991, 6.444, 13.312], [2.019, 6.444, 13.31], [8.014, 4.14, 14.523], [4.004, 4.174, 14.551], [4.004, 9.974, 14.462], [8.014, 9.976, 14.542], [2.019, 2.35, 14.743], [2.009, 8.298, 15.12], [5.99, 2.351, 14.745], [6.0, 8.301, 15.117], [2.034, 11.323, 15.582], [1.984, 5.336, 15.78], [5.975, 11.324, 15.58], [6.025, 5.336, 15.778], [8.015, 1.113, 16.232], [8.012, 7.126, 16.456], [4.004, 1.096, 16.272], [4.007, 7.11, 16.445], [1.997, 3.488, 17.551], [2.002, 9.469, 17.554], [6.012, 3.483, 17.548], [6.007, 9.465, 17.556], [8.005, 5.279, 18.305], [8.01, 11.271, 18.127], [4.013, 5.283, 18.298], [4.008, 11.276, 18.166], [8.016, 2.254, 18.717], [8.015, 8.254, 18.908], [4.002, 2.259, 18.73], [4.003, 8.256, 18.904]]}}, {"contact_face": "(001)", "contact_strains_percent": [-1.0, -3.5], "area_angstrom2": 64.3, "formula": "As32Ga32Ru18Sb24", "electron_barrier_eV": 0.9, "hole_barrier_eV": 0.33, "interface_energy_J_per_m2": 1.0, "k_mesh": [6, 2, 1], "largest_force_eV_per_angstrom": 0.102, "relaxation_settled": true, "thickest_mixed_layer_angstrom": 0.0, "contact_atoms": 42, "contact_atoms_over_3.6_angstrom_from_the_semiconductors": 32, "structure_from_the_learned_potential": {"lattice_angstrom": [[4.01, 4.01, 0.0], [-8.019, 8.019, 0.0], [-3.794, 3.791, 36.08]], "species": ["Ru", "Ru", "Ru", "Ru", "Ru", "Ru", "Sb", "Sb", "Sb", "Sb", "Sb", "Sb", "Ga", "Ga", "As", "As", "As", "As", "Ga", "Ga", "Ga", "Ga", "As", "As", "As", "As", "Ga", "Ga", "Ga", "Ga", "As", "As", "As", "As", "Ga", "Ga", "Ga", "Ga", "As", "As", "As", "As", "Ga", "Ga", "Ga", "Ga", "As", "As", "As", "As", "Ga", "Ga", "Ga", "Ga", "As", "As", "As", "As", "Ga", "Ga", "Ga", "Ga", "As", "As", "As", "As", "Ga", "Ga", "Ga", "Ga", "As", "As", "As", "As", "Ga", "Ga", "Sb", "Sb", "Sb", "Sb", "Sb", "Sb", "Ru", "Ru", "Ru", "Ru", "Ru", "Ru", "Sb", "Sb", "Sb", "Sb", "Sb", "Sb", "Ru", "Ru", "Ru", "Ru", "Ru", "Ru", "Sb", "Sb", "Sb", "Sb", "Sb", "Sb"], "cartesian_positions_angstrom": [[-2.256, 9.564, -16.269], [3.211, 3.999, -16.374], [0.491, 6.69, -16.375], [1.248, 1.941, -15.85], [-1.579, 4.732, -15.905], [-4.239, 7.518, -15.567], [-1.236, 2.27, -15.111], [-4.059, 4.904, -14.998], [-6.714, 7.604, -14.702], [-0.024, 5.384, -14.003], [2.045, 3.413, -13.946], [-3.267, 8.109, -13.223], [-0.618, 8.296, -12.508], [-7.908, 7.927, -12.342], [0.057, 2.165, -11.543], [-0.045, 6.194, -11.431], [-4.074, 6.267, -11.292], [-3.989, 9.847, -11.208], [-1.9, 2.005, -10.067], [1.883, 1.933, -9.932], [-2.049, 5.978, -9.957], [-6.02, 6.045, -9.787], [2.004, 4.01, -8.594], [-2.004, 3.973, -8.563], [-1.957, 7.979, -8.493], [-6.047, 8.039, -8.419], [0.013, 4.014, -7.14], [-3.977, 3.987, -7.078], [3.955, 4.021, -7.071], [-3.986, 8.022, -7.077], [-0.007, 2.024, -5.679], [0.006, 5.992, -5.676], [-4.003, 6.006, -5.675], [-4.014, 10.027, -5.667], [-6.015, 6.015, -4.253], [2.005, 2.005, -4.253], [2.005, 6.015, -4.253], [-2.005, 6.015, -4.253], [-6.015, 8.019, -2.835], [2.005, 4.01, -2.835], [-2.005, 4.01, -2.835], [-2.005, 8.019, -2.835], [-4.01, 4.01, -1.418], [-4.01, 8.019, -1.418], [4.01, 4.01, -1.418], [0.0, 4.01, -1.418], [-4.01, 6.015, 0.0], [-4.01, 10.024, 0.0], [0.0, 2.005, 0.0], [0.0, 6.015, 0.0], [2.005, 6.015, 1.418], [-2.005, 6.015, 1.418], [-6.015, 6.015, 1.418], [2.005, 2.005, 1.418], [-2.005, 4.01, 2.835], [-2.005, 8.019, 2.835], [-6.015, 8.019, 2.835], [2.005, 4.01, 2.835], [4.01, 4.01, 4.253], [0.0, 4.01, 4.253], [0.0, 8.019, 4.253], [-4.01, 8.019, 4.253], [0.01, 2.003, 5.724], [0.027, 5.993, 5.622], [-4.049, 6.04, 5.67], [-4.047, 10.021, 5.707], [-1.979, 6.014, 6.972], [1.969, 5.896, 7.1], [-2.054, 9.982, 7.12], [2.003, 2.112, 7.21], [-2.169, 4.027, 8.38], [-1.753, 7.963, 8.462], [-5.841, 7.977, 8.59], [2.18, 4.06, 8.701], [-0.077, 4.125, 9.506], [-3.737, 7.41, 9.667], [-3.907, 4.76, 10.398], [-0.599, 2.052, 11.116], [-6.654, 7.997, 11.165], [-0.428, 5.327, 11.861], [-3.128, 7.983, 12.156], [2.252, 2.79, 12.296], [-0.516, 7.798, 12.731], [-3.303, 10.46, 13.07], [1.923, 5.276, 13.015], [-5.351, 8.514, 13.542], [-0.035, 3.234, 13.545], [-2.477, 5.773, 13.434], [0.16, 0.695, 14.43], [-2.522, 3.371, 14.436], [-5.027, 5.951, 14.274], [1.25, 4.422, 15.504], [-1.424, 7.02, 15.4], [-4.119, 9.718, 15.559], [1.344, 1.922, 16.396], [-1.221, 4.512, 16.353], [-3.929, 7.178, 16.285], [3.372, 3.889, 16.958], [0.706, 6.596, 16.895], [-1.883, 9.162, 16.846], [-0.794, 2.384, 17.85], [-3.396, 5.056, 17.744], [-6.117, 7.708, 17.687], [2.153, 2.79, 18.972], [-0.436, 5.298, 18.814], [-3.116, 7.975, 18.81]]}, "structure_relaxed_in_r2scan": {"lattice_angstrom": [[4.01, 4.01, 0.0], [-8.019, 8.019, 0.0], [-3.791, 3.779, 36.11]], "species": ["Ru", "Ru", "Ru", "Ru", "Ru", "Ru", "Sb", "Sb", "Sb", "Sb", "Sb", "Sb", "Ga", "Ga", "As", "As", "As", "As", "Ga", "Ga", "Ga", "Ga", "As", "As", "As", "As", "Ga", "Ga", "Ga", "Ga", "As", "As", "As", "As", "Ga", "Ga", "Ga", "Ga", "As", "As", "As", "As", "Ga", "Ga", "Ga", "Ga", "As", "As", "As", "As", "Ga", "Ga", "Ga", "Ga", "As", "As", "As", "As", "Ga", "Ga", "Ga", "Ga", "As", "As", "As", "As", "Ga", "Ga", "Ga", "Ga", "As", "As", "As", "As", "Ga", "Ga", "Sb", "Sb", "Sb", "Sb", "Sb", "Sb", "Ru", "Ru", "Ru", "Ru", "Ru", "Ru", "Sb", "Sb", "Sb", "Sb", "Sb", "Sb", "Ru", "Ru", "Ru", "Ru", "Ru", "Ru", "Sb", "Sb", "Sb", "Sb", "Sb", "Sb"], "cartesian_positions_angstrom": [[-2.31, 9.435, -16.016], [3.214, 3.936, -16.393], [0.35, 6.733, -16.294], [1.15, 2.014, -15.921], [-1.54, 4.659, -15.908], [-4.279, 7.472, -15.585], [-1.319, 2.188, -15.1], [-3.957, 4.945, -14.88], [-6.714, 7.69, -14.684], [-0.063, 5.368, -13.933], [2.033, 3.399, -13.95], [-3.075, 8.366, -13.484], [-0.504, 8.406, -12.357], [-7.921, 7.996, -12.292], [0.026, 2.231, -11.495], [-0.042, 6.24, -11.374], [-4.083, 6.446, -11.252], [-3.95, 9.866, -11.256], [-1.906, 2.007, -10.004], [1.917, 1.936, -9.956], [-2.103, 5.998, -9.936], [-5.987, 6.004, -9.79], [2.013, 3.997, -8.575], [-2.006, 3.99, -8.535], [-1.971, 7.974, -8.449], [-6.063, 8.028, -8.435], [0.012, 4.013, -7.131], [-3.982, 3.991, -7.063], [3.963, 4.028, -7.063], [-4.012, 8.019, -7.077], [-0.007, 2.028, -5.67], [0.008, 5.994, -5.668], [-4.007, 6.009, -5.666], [-4.015, 10.029, -5.666], [-6.015, 6.015, -4.253], [2.005, 2.005, -4.253], [2.005, 6.015, -4.253], [-2.005, 6.015, -4.253], [-6.015, 8.019, -2.835], [2.005, 4.01, -2.835], [-2.005, 4.01, -2.835], [-2.005, 8.019, -2.835], [-4.01, 4.01, -1.418], [-4.01, 8.019, -1.418], [4.01, 4.01, -1.418], [0.0, 4.01, -1.418], [-4.01, 6.015, 0.0], [-4.01, 10.024, 0.0], [0.0, 2.005, 0.0], [0.0, 6.015, 0.0], [2.005, 6.015, 1.418], [-2.005, 6.015, 1.418], [-6.015, 6.015, 1.418], [2.005, 2.005, 1.418], [-2.005, 4.01, 2.835], [-2.005, 8.019, 2.835], [-6.015, 8.019, 2.835], [2.005, 4.01, 2.835], [4.01, 4.01, 4.253], [0.0, 4.01, 4.253], [0.0, 8.019, 4.253], [-4.01, 8.019, 4.253], [-0.007, 2.011, 5.714], [0.011, 5.988, 5.633], [-4.063, 6.036, 5.639], [-4.041, 10.024, 5.688], [-2.022, 6.042, 6.976], [1.961, 5.928, 7.126], [-2.045, 9.924, 7.108], [1.998, 2.107, 7.16], [-2.164, 4.067, 8.434], [-1.589, 7.948, 8.429], [-5.804, 7.978, 8.537], [2.236, 4.033, 8.66], [-0.018, 4.109, 9.458], [-3.641, 7.514, 9.526], [-3.668, 4.946, 10.662], [-0.62, 2.034, 11.119], [-6.674, 7.957, 11.098], [-0.337, 5.314, 11.849], [-3.088, 8.07, 12.05], [2.181, 2.691, 12.262], [-0.561, 7.748, 12.755], [-3.367, 10.488, 13.075], [2.002, 5.158, 13.087], [-5.309, 8.373, 13.462], [-0.083, 3.212, 13.557], [-2.603, 5.706, 13.182], [0.218, 0.703, 14.503], [-2.557, 3.336, 14.442], [-5.102, 5.871, 14.289], [1.237, 4.364, 15.55], [-1.561, 6.856, 15.311], [-4.198, 9.651, 15.512], [1.277, 1.869, 16.548], [-1.232, 4.372, 16.43], [-4.038, 7.149, 16.307], [3.356, 3.763, 16.972], [0.582, 6.57, 16.848], [-1.921, 9.077, 16.729], [-0.945, 2.229, 17.967], [-3.437, 5.029, 17.728], [-6.171, 7.611, 17.765], [2.078, 2.694, 18.988], [-0.453, 5.242, 18.835], [-3.086, 8.021, 18.775]]}}], "notes_on_the_results": {"notes": ["the search could add or remove atoms at the chemical potentials given, as if from a reservoir, and the interface energy includes what that gained; had the two crystals been their only source, with pure elements left over, the same cells would give 0.97 J/m², or less if those elements reacted in turn", "the calculated gap is 0.2 to 0.4 eV narrower than the measured one"]}, "run_times": ["structure search with the learned potential PET-MAD, 2 runs (106 to 156 atoms): 654 to 1,068 s each on 16 vCPUs (AMD EPYC).", "r²SCAN relaxation in our DFT code, 2 runs (106 to 156 atoms): 211 to 330 s each on 16 vCPUs (AMD EPYC).", "r²SCAN single point in our DFT code (156 atoms): 440 s on 60 vCPUs (Intel Xeon).", "r²SCAN single point in our DFT code (106 atoms): 207 s on 16 vCPUs (Intel Xeon)."]}